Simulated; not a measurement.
{"formula": "WNi4P16", "space_group": "C2/c", "property": "surface energy and work function", "of": {"face": "(0 0 1)", "termination": "P, with P at 0.12 Å and NiP at 0.38 Å beneath it as cut"}, "method": {"name": "r²SCAN on a slab", "program": "dft", "known_error": "In our r²SCAN tests, work functions were 0.2 eV too low on average and up to 0.7 (37 faces of 16 crystals), and five elements' mean surface energies within 21% of measurement; compounds' are untested."}, "notes": ["The slab has no spin, so any moment that Ni would take up at the face is left out.", "The surface stress is rough: in our test on one face of a metal, it went from 0.8 to 1.9 N/m with the mesh and the thickness.", "The cut breaks 7.2 Ni–P (2.29 to 2.31 Å) and 7.2 P–P (2.23 to 2.24 Å) bonds per nm², for the two new faces together.", "The slab is bare and stoichiometric. A learned potential (PET-OMat) chose its cut and starting positions, from which r²SCAN relaxed it. A reconstruction may have been missed, and no other thickness was tried.", "The values leave out spin–orbit coupling."], "structure": {"cell": {"a": 19.624, "b": 5.683, "c": 11.118, "beta": 101}, "sites": [["W", "4e", 0, 0.1051, 0.25], ["Ni", "8f", 0.1062, 0.4048, 0.5748], ["Ni", "8f", 0.2495, 0.056, 0.1286], ["P", "8f", 0.0038, 0.2373, 0.6068], ["P", "8f", 0.0617, 0.4482, 0.3684], ["P", "8f", 0.0622, 0.2184, 0.0805], ["P", "8f", 0.1209, 0.0046, 0.8397], ["P", "8f", 0.141, 0.3727, 0.7812], ["P", "8f", 0.1419, 0.0389, 0.543], ["P", "8f", 0.2132, 0.4355, 0.0542], ["P", "8f", 0.2211, 0.1622, 0.3123]], "relaxed_in": "r²SCAN", "starting_structure": "a calculated one from the Materials Project", "slab": {"atoms": 42, "thickness_A": 10.9, "surface_cell": {"a": 5.68, "b": 10.21, "gamma": 106.1}}}, "values": {"surface_energy_J_per_m2": 0.95, "work_function_eV": 5.22, "tensile_surface_stress_averaged_over_directions_N_per_m": 1.7, "outer_atoms_move_out_from_slab_middle_A": {"P": -0.09}}, "ground_state": {"method": "r²SCAN", "program": "dft", "energy_above_hull_meV_per_atom": 12, "magnetic_order": "none"}, "run_times": {"this_property": ["The learned potential PET-OMat, first guess at the structure, which DFT may not use (42 atoms): 10 s on 4 vCPUs (AMD EPYC).", "The learned potential PET-OMat, screening and relaxations of candidate slabs, 4 runs: from 83 s (at most 112 atoms, 1 face) to 4.0 min (at most 200 atoms, 6 faces) on 16 vCPUs (AMD EPYC), summing to 11 min.", "r²SCAN relaxation in a fixed cell, 3 runs (cell with vacuum): from 56 s (42 atoms, 28 k-points, 7 steps) to 2.3 min (84 atoms, 28 k-points, 5 steps) on 16 vCPUs (AMD EPYC), summing to 4.8 min.", "r²SCAN single point, 6 runs: from 58 s (42 atoms, 60 k-points, cell with vacuum) to 2.1 min (84 atoms, 50 k-points, cell with vacuum) on 16 vCPUs (AMD EPYC), summing to 9.6 min.", "Together these used 6.7 vCPU-hours.", "These runs were for 3 cuts of its faces together."]}}